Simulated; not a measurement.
{"formula": "MgMnRh4Al2", "space_group": "P4/mmm", "property": "plasma frequency and Fermi velocity", "method": {"name": "r²SCAN", "program": "The DFT code and BoltzTraP2 26.3.1", "known_error": "In our tests on 28 metals, its plasma frequencies missed the measured ones by 13% in the median and were mostly too high, most of all in the magnets Fe and FeSn, at 1.7 and 2.6 times the measured."}, "notes": ["BoltzTraP2 interpolated the bands from 432 irreducible k-points. The sums over the Fermi surface are at 300 K, without spin–orbit coupling, averaged over magnetic domains. The plasma frequency is Drude's, unscreened. All electrons are taken to have one mean free path λ, which isn't calculated. Correlations that make electrons heavier are left out.", "These are the figures of the magnetic order that is given, and can change much with that order.", "The remaining notes are on the crystal's structure and ground state.", "r²SCAN can give a metal moments that are too large, or that the real one lacks, and can choose the wrong order."], "structure": {"cell": {"a": 4.258, "c": 6.024}, "sites": [["Mg", "1a", 0, 0, 0], ["Mn", "1d", 0.5, 0.5, 0.5], ["Rh", "4i", 0, 0.5, 0.2535], ["Al", "1b", 0, 0, 0.5], ["Al", "1c", 0.5, 0.5, 0]], "relaxed_in": "r²SCAN", "starting_structure": "a calculated one from the Open Quantum Materials Database"}, "values": {"plasma_frequency_eV": 4.15, "rms_fermi_velocity_1e5_m_per_s": 4.81, "resistivity_times_mean_free_path_1e-16_ohm_m2": 14.6, "lowest_plasma_frequency_eV": 3.88, "highest_plasma_frequency_eV": 4.28, "resistivity_times_mean_free_path_along_best_axis_1e-16_ohm_m2": 13.8, "resistivity_times_mean_free_path_along_worst_axis_1e-16_ohm_m2": 16.4}, "ground_state": {"method": "r²SCAN", "program": "dft", "energy_above_hull_meV_per_atom": 0, "magnetic_order": "antiferromagnetic"}, "notes_on_the_results": {"notes": ["The plasma frequency is 4.28 eV in the ab plane and 3.88 along c, with a root mean square of 4.15. On their own k-mesh, these sums have 0.39 states per eV and atom at the Fermi level.", "The resistivity times λ is 13.8 × 10⁻¹⁶ Ω m² in the ab plane and 16.4 along c, with a harmonic mean of 14.6."]}, "run_times": {"this_property": ["r²SCAN single point with band energies, 6 runs (16 atoms, 384 k-points, spin-polarised): from 23 s (bands at 64 k-points) to 63 s (bands at 320 k-points) on 16 vCPUs (AMD EPYC), summing to 4.5 min.", "BoltzTraP2, band interpolation and Boltzmann transport, 3 runs (16 atoms, 16 bands): from 6 s (64 irreducible k-points) to 8 s (432 irreducible k-points) on 4 vCPUs (AMD EPYC), summing to 21 s.", "Together these used 74 vCPU-minutes."]}}